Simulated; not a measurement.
{"formula": "Gd2Sc2Ge2O", "space_group": "I4/mmm", "property": "Mössbauer parameters", "of": {"nucleus": "155Gd"}, "method": {"name": "r²SCAN", "program": "dft", "known_error": "In our tests its isomer shifts missed 17 measured ones by 0.02 mm/s on average, of a range of 0.7."}, "notes": ["The parameters are for atoms at rest. Velocities are for the γ ray of 86.5 keV. The coupling is eQVzz, for the ground level's tabulated quadrupole moment Q of +1270 mb (Stone, IAEA, INDC(NDS)-0833, 2021).", "The isomer shift is against a source in SmPd₃, from the density at the nucleus by a straight line that is fitted to the measured shifts of 17 sites. Thirteen of those sites are in closely related silicides, and none is in an oxide. In our tests on three metals, Vzz was 0.4 to 1.6 times the measured one.", "Spin–orbit coupling is left out, which can move the gradients at and beside Gd. In our tests it moved some heavy elements' by next to nothing, and Bi's in Bi₂Se₃ by over half.", "The gradients are those of the magnetic state, whose order, uneven filling of the orbitals or slight distortion can give a site a gradient or an asymmetry that the structure's symmetry forbids.", "The remaining notes are on the crystal's structure and ground state.", "r²SCAN can choose the wrong magnetic order in a metal."], "structure": {"cell": {"a": 4.235, "c": 15.725}, "sites": [["Gd", "4e", 0, 0, 0.1753], ["Sc", "4c", 0, 0.5, 0], ["Ge", "4e", 0, 0, 0.3727], ["O", "2a", 0, 0, 0]], "relaxed_in": "r²SCAN", "starting_structure": "a guess, made by putting other elements into another crystal's structure, and relaxing or resizing it with learned potentials"}, "values": {"sites": {"Gd": {"isomer_shift_mm_per_s": 0.5, "quadrupole_coupling_mm_per_s": 1.05, "Vzz_1e21_V_per_m2": 2.39, "asymmetry": 0, "Vzz_axis": "along c (towards a neighbouring O)"}}}, "ground_state": {"method": "r²SCAN", "program": "dft", "energy_above_hull_meV_per_atom": 0, "magnetic_order": "ferromagnetic"}, "notes_on_the_results": {"notes": ["No hyperfine field is given, since in our tests at Eu and Gd its contact part was 3 to 8 times the whole measured field."]}, "run_times": {"this_property": ["r²SCAN single point with electric field gradients, 2 runs (7 atoms, spin-polarised): 45 s (1,600 k-points) and 93 s (3,087 k-points) on 16 vCPUs (Intel Xeon)."]}}